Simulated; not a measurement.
{"material": "amorphous Zr₀.₇Si₀.₃O₁.₇₁N₀.₁₉ on GaN", "family": "amorphous insulators on GaN and silicon carbide", "design": {"channel": "GaN", "host": "Zr", "guest": "Si", "share": 0.3, "nitrogen": 0.1}, "what": "one cell of amorphous Zr₀.₇Si₀.₃O₁.₇₁N₀.₁₉", "formula": "Zr25N6O63Si11", "method": "Quenched from the melt with the learned potential PET-MAD, which also gave the vibrations, and relaxed with its cell in r²SCAN (our DFT code). The gap with vibrations is from one snapshot, so its difference from the gap at rest is noisy. A gap is at Γ. It passes over one filled level for every 20 anions, and up to as many empty ones that are spread over fewer than ten atoms. The optical permittivity is from r²SCAN in VASP.", "check_against_measurements": {"summary": "Barriers for holes were compared with 18 photoemission values from three groups, mostly of simple oxides on GaN. A change of insulator within one group's values was 0.63 eV off, against 1.03 eV for predicting no change, but among the metal oxides alone it was hardly better than predicting no change. Barriers for electrons failed the same check (1.6 eV off, no better than no change), and oxynitrides, the interface's own dipole and the other properties are unchecked.", "properties": {"barrier for holes": {"bar": "missed, with an error in a change of 0.63 eV, where 0.5 was allowed and predicting no change gives 1.03", "least_change_taken_as_resolved": "0.65 eV"}}, "failed": {"barrier for electrons": "an error in a change of 1.63 eV, against a bar of 0.50 and 1.60 for predicting no change"}}, "known_limit": "Against 12 measured cases on GaN and SiC, ten of this method's conduction edges were within about 0.8 eV, as often high as low. MgO's was about 3 eV too low, and that of an oxide of Al and Ti 1.5 eV too high. So a change in the barrier for electrons between insulators was no better than predicting none.", "caveats": ["By our own rule, a cell is partly crystallised if its cations' strongest Bragg peak is over half a perfect crystal's. Glassy ones have 0.15 to 0.4 of it, and some lie between.", "The hybrid's gaps of these glasses can miss those of real films by about 2 eV either way. Silica's is 9.9 eV against a measured 8.9 (Afanas'ev and Stesmans, 2000), and MgO's barriers on GaN are 2.3 eV for holes and 0.1 for electrons, against a measured 1.2 and 2.8 (Supardan and colleagues, 2019)."], "quench_ps": 13.8, "partly_crystallised": false, "density_g_cm3": 4.388, "optical_permittivity_zz": 4.004, "gap_ev": {"r2scan": 3.967, "hse06": 4.896, "dielectric_dependent_pbe0": 5.654, "dielectric_dependent_pbe0_with_vibrations": 5.5}, "cations": {"Si": {"anions_around": 4.0, "median_bond_angstrom": 1.631}, "Zr": {"anions_around": 6.4, "median_bond_angstrom": 2.128}}, "largest_force_left_ev_angstrom": 0.153, "structure_from_learned_potential": {"lattice_angstrom": [[11.261, 0.0, 0.0], [0.0, 11.261, 0.0], [0.0, 0.0, 11.261]], "sites_fractional": [["O", 0.0044, 0.6514, 0.1253], ["Si", 0.7494, 0.4947, 0.6677], ["Zr", 0.1089, 0.69, 0.8601], ["O", 0.2121, 0.6554, 0.0111], ["Si", 0.2359, 0.1326, 0.6669], ["O", 0.8612, 0.6995, 0.8355], ["N", 0.09, 0.4077, 0.6793], ["Si", 0.5519, 0.8246, 0.5553], ["O", 0.9971, 0.8001, 0.4677], ["O", 0.1476, 0.7111, 0.3079], ["Zr", 0.1049, 0.5017, 0.1223], ["O", 0.9363, 0.4127, 0.1344], ["O", 0.4134, 0.4941, 0.9849], ["Zr", 0.3842, 0.6737, 0.1], ["O", 0.027, 0.9336, 0.2127], ["O", 0.1353, 0.4262, 0.2818], ["O", 0.8676, 0.3096, 0.9282], ["O", 0.5014, 0.828, 0.0878], ["O", 0.4806, 0.9325, 0.3366], ["Zr", 0.9123, 0.2332, 0.0899], ["O", 0.5517, 0.6702, 0.9312], ["O", 0.8154, 0.564, 0.5571], ["Zr", 0.845, 0.9826, 0.1814], ["O", 0.2096, 0.2301, 0.5635], ["O", 0.1395, 0.1697, 0.7733], ["O", 0.6947, 0.1019, 0.753], ["O", 0.4125, 0.7947, 0.5441], ["Zr", 0.7937, 0.2369, 0.3844], ["O", 0.0402, 0.5753, 0.4859], ["O", 0.0752, 0.2021, 0.184], ["O", 0.3611, 0.3485, 0.313], ["Zr", 0.379, 0.0415, 0.8745], ["Zr", 0.5926, 0.4947, 0.9337], ["Zr", 0.0982, 0.0713, 0.313], ["O", 0.0806, 0.847, 0.955], ["O", 0.7312, 0.3728, 0.2933], ["O", 0.6775, 0.8875, 0.9349], ["O", 0.0122, 0.535, 0.9097], ["Zr", 0.2107, 0.2064, 0.066], ["O", 0.9293, 0.2435, 0.7294], ["Zr", 0.2436, 0.4744, 0.6447], ["O", 0.7724, 0.5453, 0.9826], ["O", 0.2949, 0.5449, 0.2043], ["O", 0.423, 0.1447, 0.4211], ["N", 0.2048, 0.9848, 0.6397], ["O", 0.039, 0.0819, 0.4822], ["Zr", 0.1087, 0.7909, 0.1344], ["Si", 0.3898, 0.2106, 0.2961], ["O", 0.6115, 0.8146, 0.6857], ["Zr", 0.3171, 0.81, 0.357], ["Zr", 0.0397, 0.3377, 0.8412], ["Si", 0.5882, 0.931, 0.0371], ["O", 0.8605, 0.5821, 0.3442], ["O", 0.9151, 0.0317, 0.0226], ["Zr", 0.6763, 0.7459, 0.8325], ["Zr", 0.0442, 0.0234, 0.8955], ["O", 0.3684, 0.1351, 0.7287], ["Zr", 0.7271, 0.0357, 0.596], ["O", 0.5464, 0.9764, 0.5512], ["O", 0.6749, 0.6499, 0.1907], ["Zr", 0.5796, 0.2414, 0.0592], ["Zr", 0.8121, 0.7519, 0.4434], ["O", 0.3318, 0.4002, 0.7858], ["N", 0.8831, 0.1287, 0.2709], ["O", 0.2294, 0.0498, 0.9716], ["Zr", 0.0245, 0.934, 0.6034], ["Si", 0.3282, 0.389, 0.9294], ["O", 0.4465, 0.7016, 0.2726], ["N", 0.9274, 0.3579, 0.4549], ["Si", 0.5226, 0.0423, 0.4196], ["O", 0.6548, 0.5685, 0.7483], ["O", 0.3818, 0.2571, 0.9804], ["Zr", 0.0192, 0.2557, 0.5751], ["Si", 0.0965, 0.6992, 0.4409], ["O", 0.3673, 0.8788, 0.8173], ["Si", 0.2697, 0.4594, 0.3246], ["Zr", 0.6056, 0.7958, 0.2596], ["Zr", 0.7727, 0.5038, 0.1845], ["O", 0.6557, 0.1012, 0.4174], ["O", 0.091, 0.7962, 0.714], ["O", 0.2791, 0.4998, 0.4628], ["O", 0.6205, 0.4175, 0.0941], ["Si", 0.872, 0.5638, 0.8813], ["O", 0.2148, 0.7396, 0.5099], ["O", 0.2764, 0.1464, 0.2326], ["Zr", 0.2759, 0.8211, 0.6714], ["O", 0.7048, 0.3628, 0.6407], ["N", 0.6341, 0.7652, 0.4482], ["O", 0.2415, 0.6351, 0.7462], ["O", 0.0513, 0.1954, 0.9685], ["Si", 0.9162, 0.5042, 0.4548], ["O", 0.5214, 0.052, 0.9899], ["O", 0.5038, 0.1979, 0.2114], ["O", 0.8355, 0.1602, 0.5481], ["O", 0.6099, 0.3206, 0.8823], ["O", 0.2837, 0.8119, 0.1635], ["O", 0.8271, 0.8933, 0.5671], ["O", 0.7364, 0.1784, 0.0815], ["Zr", 0.7574, 0.2612, 0.7853], ["O", 0.6634, 0.9536, 0.1586], ["O", 0.8023, 0.8374, 0.2926], ["O", 0.853, 0.4715, 0.7698], ["O", 0.2214, 0.9527, 0.362], ["O", 0.9518, 0.9971, 0.7501], ["N", 0.1882, 0.3825, 0.9913]]}, "structure_after_r2scan": {"lattice_angstrom": [[11.317, 0.034, 0.073], [0.034, 11.474, 0.193], [0.073, 0.193, 10.733]], "sites_fractional": [["O", 0.0712, 0.6609, 0.104], ["Si", 0.7663, 0.5093, 0.6592], ["Zr", 0.1129, 0.7168, 0.9095], ["O", 0.2754, 0.6975, 0.9638], ["Si", 0.2364, 0.0865, 0.601], ["O", 0.8804, 0.7188, 0.8478], ["N", 0.1225, 0.374, 0.6795], ["Si", 0.562, 0.8138, 0.5766], ["O", 0.9997, 0.7643, 0.5737], ["O", 0.0255, 0.7399, 0.3482], ["Zr", 0.0929, 0.4875, 0.1343], ["O", 0.9341, 0.405, 0.1249], ["O", 0.4256, 0.4825, 0.9992], ["Zr", 0.3912, 0.6668, 0.0997], ["O", 0.9961, 0.9643, 0.248], ["O", 0.1451, 0.4091, 0.295], ["O", 0.8488, 0.3225, 0.9156], ["O", 0.4885, 0.8289, 0.0947], ["O", 0.478, 0.9265, 0.3484], ["Zr", 0.9021, 0.23, 0.0742], ["O", 0.5547, 0.6633, 0.9426], ["O", 0.8237, 0.5701, 0.5307], ["Zr", 0.8245, 0.0019, 0.1857], ["O", 0.1983, 0.1799, 0.4874], ["O", 0.1166, 0.0919, 0.6971], ["O", 0.6611, 0.1013, 0.7699], ["O", 0.4299, 0.7624, 0.5792], ["Zr", 0.7801, 0.2436, 0.402], ["O", 0.0524, 0.5544, 0.4962], ["O", 0.069, 0.1908, 0.174], ["O", 0.3758, 0.3459, 0.3119], ["Zr", 0.3809, 0.0594, 0.8491], ["Zr", 0.5996, 0.4898, 0.925], ["Zr", 0.1114, 0.0848, 0.3249], ["O", 0.0716, 0.8689, 0.0075], ["O", 0.711, 0.3852, 0.3248], ["O", 0.677, 0.8872, 0.9542], ["O", 0.0188, 0.5426, 0.9188], ["Zr", 0.2062, 0.208, 0.0521], ["O", 0.9378, 0.2485, 0.7304], ["Zr", 0.2393, 0.4997, 0.6435], ["O", 0.7742, 0.5609, 0.9731], ["O", 0.2941, 0.5413, 0.2051], ["O", 0.4278, 0.1366, 0.4215], ["N", 0.2281, 0.9447, 0.5576], ["O", 0.0022, 0.0793, 0.4802], ["Zr", 0.0967, 0.8244, 0.1922], ["Si", 0.3978, 0.2104, 0.2919], ["O", 0.6428, 0.8257, 0.7017], ["Zr", 0.3311, 0.8168, 0.3665], ["Zr", 0.027, 0.3627, 0.8399], ["Si", 0.574, 0.9342, 0.0464], ["O", 0.8964, 0.5531, 0.3094], ["O", 0.9195, 0.0449, 0.0277], ["Zr", 0.6914, 0.7443, 0.8615], ["Zr", 0.041, 0.0165, 0.8893], ["O", 0.3469, 0.1297, 0.6822], ["Zr", 0.7158, 0.0194, 0.6217], ["O", 0.537, 0.9628, 0.5689], ["O", 0.6692, 0.6379, 0.1971], ["Zr", 0.5798, 0.2312, 0.036], ["Zr", 0.8331, 0.7673, 0.446], ["O", 0.3453, 0.4389, 0.7819], ["N", 0.844, 0.1601, 0.2554], ["O", 0.229, 0.0619, 0.9461], ["Zr", 0.0139, 0.9438, 0.6146], ["Si", 0.3329, 0.3981, 0.928], ["O", 0.4505, 0.7021, 0.2965], ["N", 0.9279, 0.3487, 0.4613], ["Si", 0.5242, 0.0332, 0.4303], ["O", 0.6744, 0.5818, 0.745], ["O", 0.3775, 0.258, 0.9574], ["Zr", 0.0346, 0.2477, 0.5747], ["Si", 0.082, 0.6929, 0.4776], ["O", 0.3749, 0.9012, 0.7985], ["Si", 0.2801, 0.4499, 0.3259], ["Zr", 0.6097, 0.7857, 0.2695], ["Zr", 0.7644, 0.4937, 0.1913], ["O", 0.6572, 0.0837, 0.429], ["O", 0.1164, 0.8653, 0.7796], ["O", 0.2961, 0.4898, 0.4672], ["O", 0.6412, 0.3987, 0.0827], ["Si", 0.8857, 0.5803, 0.8777], ["O", 0.2209, 0.7171, 0.4893], ["O", 0.2814, 0.1575, 0.226], ["Zr", 0.2766, 0.8135, 0.6789], ["O", 0.719, 0.3819, 0.6375], ["N", 0.6513, 0.7688, 0.4619], ["O", 0.1924, 0.6508, 0.733], ["O", 0.054, 0.2048, 0.9382], ["Si", 0.9289, 0.4931, 0.4431], ["O", 0.5092, 0.0507, 0.988], ["O", 0.5118, 0.1967, 0.2036], ["O", 0.7927, 0.1698, 0.5857], ["O", 0.6023, 0.3252, 0.8607], ["O", 0.2667, 0.7682, 0.1979], ["O", 0.842, 0.9149, 0.5382], ["O", 0.7308, 0.1575, 0.0451], ["Zr", 0.7549, 0.2506, 0.7649], ["O", 0.644, 0.9566, 0.1751], ["O", 0.8019, 0.83, 0.2777], ["O", 0.8836, 0.5008, 0.7524], ["O", 0.2067, 0.939, 0.3004], ["O", 0.9134, 0.9909, 0.7593], ["N", 0.1911, 0.3898, 0.9927]]}, "run_times": ["r²SCAN and HSE06 on the channel's crystal in our DFT code (4 atoms): 11 s on 16 vCPUs (Intel Xeon).", "melt, quench and vibrations of the glass with PET-MAD, 6 runs (105 atoms): 953 to 1,936 s each on 4 vCPUs (AMD EPYC, Intel Xeon).", "r²SCAN relaxation of the glass in our DFT code, 6 runs (105 atoms): 197 to 907 s each on 16 vCPUs (AMD EPYC, Intel Xeon).", "levels of the glass in our DFT code, once with HSE06 and twice with dielectric-dependent PBE0, 6 runs (105 atoms): 199 to 550 s each on 16 vCPUs (AMD EPYC, Intel Xeon).", "melt and quench of the insulator on the channel with PET-MAD, 10 runs (284 atoms): 659 to 1,683 s each on 16 vCPUs (AMD EPYC, Intel Xeon).", "r²SCAN relaxation of the stack in our DFT code, 10 runs (374 atoms): 329 to 1,297 s each on 16 vCPUs (Intel Xeon)."]}